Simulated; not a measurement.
{"formula": "FeBrO2", "space_group": "P2/c", "property": "phonon spectrum", "method": {"name": "harmonic phonons by finite displacements in r²SCAN+U", "program": "Our DFT code for the forces and phonopy 4.13 for the interpolation, with our own scripts for the force constants and sums", "known_error": "In our tests of r²SCAN, 11 of 136 crystals with a measured structure had an imaginary mode, and in 7 crystals whose lowest mode was at 20i to 73i cm⁻¹, VASP's lay within 9 cm⁻¹ of it."}, "notes": ["The force constants are from frozen waves at 8 distinct wavevectors, on a superlattice that is at least 6 Å across. The softest waves were calculated again with more k-points.", "The zone's boundary is listed only where a wave doubles the cell.", "The dispersion's lines are in the reciprocal axes of the conventional cell, and run from Γ up to the wave that doubles the primitive cell. A point with * is interpolated, which is least sure for the lowest branches, and can make a real mode imaginary. On a superlattice under 10 Å across, a low mode with * can be off by half or more, as one was in our test of HfVGe. Without the LO–TO splitting, its longitudinal modes may be too low at ζ = 0, and any interpolated point is less sure.", "A negative frequency is an imaginary one.", "Wavevectors q are in the reciprocal axes of the conventional cell.", "The remaining notes are on the crystal's structure and ground state.", "The crystal's structure is within 0.1 Å of space group C2/m.", "In our tests on oxides, the gap in r²SCAN with a U missed measured ones by 0.5 eV on average, and was about as often too wide as too narrow.", "r²SCAN+U can choose the wrong magnetic order, or give one to a crystal that really has none."], "caution": "Some of these results are doubtful; see the notes after them.", "structure": {"cell": {"a": 6.418, "b": 3.264, "c": 5.567, "beta": 114.56}, "sites": [["Fe", "2e", 0, 0.2461, 0.25], ["Br", "2f", 0.5, 0.2511, 0.25], ["O", "4g", 0.1584, 0.253, 0.9885]], "relaxed_in": "r²SCAN+U (U = 2.5 eV on Fe)", "starting_structure": "a calculated one from the Alexandria database"}, "values": {"has_imaginary_modes": true, "most_imaginary_frequency_cm-1": -25, "most_imaginary_at": "q = (0, 1/2, 0)", "highest_frequency_cm-1": 576, "optical_frequencies_at_gamma_cm-1": [31, 32, 104, 125, 129, 138, 164, 194, 212, 242, 272, 331, 333, 336, 343, 349, 370, 407, 451, 534, 566], "frequencies_at_zone_boundary_cm-1": {"q = (0, 1/2, 0)": [-25, 58, 123, 126, 137, 154, 159, 162, 203, 203, 229, 231, 274, 278, 328, 332, 332, 337, 422, 427, 465, 468, 545, 545], "q = (1/2, 0, 0)": [31, 64, 104, 109, 119, 130, 131, 156, 161, 194, 199, 282, 285, 298, 320, 337, 351, 363, 367, 382, 493, 501, 516, 544], "q = (1/2, 0, 1/2)": [31, 31, 99, 99, 114, 114, 144, 144, 159, 159, 209, 209, 272, 272, 293, 293, 378, 378, 388, 388, 432, 432, 551, 551], "q = (0, 1/2, 1/2)": [32, 32, 121, 121, 142, 142, 160, 160, 200, 200, 277, 277, 301, 301, 327, 327, 392, 392, 417, 417, 478, 478, 506, 506], "q = (1/2, 1/2, 0)": [54, 60, 125, 129, 152, 155, 192, 193, 212, 212, 276, 279, 286, 296, 298, 302, 381, 386, 414, 419, 484, 486, 509, 511], "q = (0, 0, 1/2)": [87, 87, 103, 103, 131, 131, 160, 160, 175, 175, 227, 227, 288, 288, 308, 308, 355, 355, 376, 376, 510, 510, 529, 529], "q = (1/2, 1/2, 1/2)": [115, 115, 127, 127, 139, 139, 156, 156, 191, 191, 235, 235, 264, 264, 336, 336, 352, 352, 365, 365, 495, 495, 546, 546]}, "dispersion_cm-1": {"(ζ, 0, 0)": {"ζ = 0": [0, 0, 0, 31, 32, 104, 125, 129, 138, 164, 194, 212, 242, 272, 331, 333, 336, 343, 349, 370, 407, 451, 534, 566], "ζ = 1/8*": [10, 21, 53, 55, 111, 123, 126, 137, 149, 163, 202, 212, 250, 279, 317, 320, 341, 346, 358, 381, 403, 446, 537, 570], "ζ = 1/4*": [20, 41, 89, 100, 116, 120, 122, 134, 161, 201, 204, 239, 295, 301, 302, 325, 332, 361, 371, 392, 393, 445, 539, 576], "ζ = 3/8*": [27, 57, 108, 112, 112, 128, 131, 139, 160, 199, 201, 277, 289, 293, 311, 321, 364, 374, 376, 379, 442, 471, 530, 567], "ζ = 1/2": [31, 64, 104, 109, 119, 130, 131, 156, 161, 194, 199, 282, 285, 298, 320, 337, 351, 363, 367, 382, 493, 501, 516, 544]}, "(0, ζ, 0)": {"ζ = 0": [0, 0, 0, 31, 32, 104, 125, 129, 138, 164, 194, 212, 242, 272, 331, 333, 336, 343, 349, 370, 407, 451, 534, 566], "ζ = 1/8*": [-22, 15, 36, 61, 75, 106, 134, 147, 154, 188, 194, 208, 235, 282, 322, 328, 342, 354, 356, 370, 423, 449, 533, 564], "ζ = 1/4*": [-4, 35, 57, 89, 114, 140, 152, 174, 180, 198, 200, 213, 245, 293, 319, 328, 329, 344, 382, 411, 443, 447, 534, 559], "ζ = 3/8*": [-20, 55, 89, 113, 133, 159, 178, 183, 184, 188, 200, 249, 270, 275, 322, 329, 334, 336, 406, 436, 448, 464, 538, 552], "ζ = 1/2": [-25, 58, 123, 126, 137, 154, 159, 162, 203, 203, 229, 231, 274, 278, 328, 332, 332, 337, 422, 427, 465, 468, 545, 545]}, "(0, 0, ζ)": {"ζ = 0": [0, 0, 0, 31, 32, 104, 125, 129, 138, 164, 194, 212, 242, 272, 331, 333, 336, 343, 349, 370, 407, 451, 534, 566], "ζ = 1/8*": [18, 27, 52, 59, 111, 120, 126, 137, 142, 159, 208, 216, 248, 275, 316, 326, 334, 347, 355, 377, 405, 455, 541, 566], "ζ = 1/4*": [41, 54, 81, 107, 123, 127, 134, 147, 156, 190, 198, 259, 266, 287, 293, 319, 325, 355, 375, 392, 398, 468, 551, 562], "ζ = 3/8*": [66, 79, 94, 124, 128, 136, 140, 145, 183, 189, 193, 260, 278, 287, 298, 317, 341, 363, 367, 388, 457, 492, 548, 549], "ζ = 1/2": [87, 87, 103, 103, 131, 131, 160, 160, 175, 175, 227, 227, 288, 288, 308, 308, 355, 355, 376, 376, 510, 510, 529, 529]}}, "density_of_states": {"bin_width_cm-1": 40, "percent_of_modes": [2, 6, 7, 13, 11, 7, 7, 10, 7, 9, 5, 5, 3, 6, 1], "percent_imaginary": "<0.1"}, "mean_frequency_cm-1": null, "zero_point_energy_meV_per_atom": null, "vibrational_entropy_J_per_K_mol_atoms": null, "isochoric_heat_capacity_J_per_K_mol_atoms": null}, "ground_state": {"method": "r²SCAN+U", "program": "our DFT code", "energy_above_hull_meV_per_atom": 258, "magnetic_order": "antiferromagnetic"}, "notes_on_the_results": {"notes": ["With so small a gap the electrons are smeared by 0.15 eV, as a metal's are, which can put some of them across it.", "The band gap in r²SCAN+U is too small for Born charges, so the LO–TO splitting is left out near Γ, and the top of each band of modes may be too low. So may the highest frequency, and any gap between the bands may be too wide or not be real.", "There are imaginary modes at 1 of the 8 wavevectors that were calculated. The lowest calculated mode is 25i cm⁻¹ at q = (0, 1/2, 0). It has 48% of its kinetic energy on Br, 35% on Fe and 17% on O. So the crystal would distort at 0 K, unless zero-point motion prevents it. Heat can make such a structure stable, which harmonic phonons can't show.", "The sums over the modes don't count as values, since they need every mode to be real. With every imaginary mode taken as a real one of the same size, the sums over the zone give a mean frequency of 270 cm⁻¹, a zero-point energy of 50.3 meV per atom, and at 298 K an entropy of 24.9 and a heat capacity of 21.2 J/(K·mol of atoms).", "The forces are those of its calculated antiferromagnetic order at 0 K.", "The remaining notes are on the crystal's structure and ground state.", "The crystal's relaxation began in space group R-3m with 4 atoms in the primitive cell, and didn't keep that symmetry."]}, "run_times": {"this_property": ["Our DFT code, r²SCAN+U single point, 78 runs (spin-polarised): from 14 s (16 atoms, 448 k-points) to 13 min (32 atoms, 480 k-points) on 16 vCPUs, summing to 5.3 h.", "phonopy, phonon spectrum and thermal properties from given force constants (8 atoms): 5 s on 4 vCPUs (AMD EPYC).", "phonopy, phonon density of states from given force constants (8 atoms): 4 s on 4 vCPUs (AMD EPYC).", "phonopy, phonon dispersion from given force constants (8 atoms): 6 s on 4 vCPUs (AMD EPYC).", "Together these used 85 vCPU-hours."]}}